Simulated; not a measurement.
{"formula": "Hf4MnBi2", "space_group": "I4/mcm", "property": "orbital make-up of the electronic states", "method": {"name": "r²SCAN, with Löwdin's projections of the states", "program": "our DFT code", "known_error": "In our tests on 61 crystals, our DFT code and VASP agreed within 0.05 eV on a centre and 1 point on a share nine times in ten, but another choice of orbitals often changes a share by 10 to 60% of itself, and typically moves a centre by 0.1 eV, or by 0.3 for an early metal's d and 0.7 for a metal's p."}, "notes": ["Our DFT code projects the states on free atoms' orbitals, made orthogonal by Löwdin's method, and our own script averages over energy, so counts and shares are approximate.", "A shell's centre is the mean energy of the middle 80% of its filled states, over all its element's atoms, and its marks are the means around their 10% and 90% points. Its count includes its share of the bonds, so a formally empty shell has one too.", "Energies are from the Fermi level, and states are counted down to −12 eV, or −17 for Hf 5d, Bi 6s and Bi 6p. A shell may have gaps between its marks, so its centre is a mean and needn't be a level. Weight in a distant band can pull a mark far out, and the centre too.", "Densities of states are of both spins, and are converged to about 5%, except beside narrow peaks and in dips. Those at the Fermi level are averaged over about 0.1 eV, so beside a steep edge they take in its tail.", "The rest of the states lies in shells that aren't named, such as most elements' outer s, or in no orbital, as between the atoms. Most metals' empty p shells aren't projected on, so their neighbours' counts and shares take in part of that weight.", "These states are calculated without spin–orbit coupling, which would split Bi 6p and Hf 5d.", "The remaining notes are on the crystal's structure and ground state.", "r²SCAN can give a metal moments that are too large, or that the real one lacks, and can choose the wrong order."], "structure": {"cell": {"a": 11.016, "c": 5.308}, "sites": [["Hf", "16k", 0.0814, 0.1951, 0], ["Mn", "4a", 0, 0, 0.25], ["Bi", "8h", 0.1398, 0.6398, 0]], "relaxed_in": "r²SCAN", "starting_structure": "a calculated one, made by putting other elements into a structure from the Materials Project or the Crystallography Open Database and relaxing it with the learned potential PET-OMat"}, "values": {"filled_shells": {"Hf 5d": {"electrons_per_atom": 3.1, "centre_eV": -2.08, "lower_mark_eV": -5.0, "upper_mark_eV": -0.5}, "Mn 3d": {"electrons_per_atom": 5.8, "centre_eV": -2.35, "lower_mark_eV": -3.5, "upper_mark_eV": -1.1}, "Bi 6s": {"electrons_per_atom": 1.7, "centre_eV": -11.36, "lower_mark_eV": -12.0, "upper_mark_eV": -7.9}, "Bi 6p": {"electrons_per_atom": 3.6, "centre_eV": -2.96, "lower_mark_eV": -5.1, "upper_mark_eV": -1.1}}, "states_at_the_fermi_level_per_eV_per_atom": 0.48, "mean_states_per_eV_per_atom_in_ranges_from_the_fermi_level": {"−1.5 to 0 eV": 0.79, "−0.3 to 0 eV": 0.47, "0 to 0.3 eV": 0.39, "0 to 1.5 eV": 0.84}, "shares_at_the_fermi_level_percent": {"Hf 5d": 76, "Mn 3d": 13, "Bi 6p": 4, "the rest": 7}, "states_at_the_fermi_level_per_eV_per_atom_of_its_element": {"Hf 5d": 0.64, "Mn 3d": 0.45, "Bi 6s": 0.007, "Bi 6p": 0.064}}, "ground_state": {"method": "r²SCAN", "program": "our DFT code", "energy_above_hull_meV_per_atom": 0, "magnetic_order": "antiferromagnetic"}, "notes_on_the_results": {"notes": ["Within 1.5 eV of the Fermi level the density of states, per eV and atom and averaged over about 0.1 eV, is highest (1.43) at +1.15 eV. Within 1.5 eV of the Fermi level it is lowest (0.31) at −0.30 eV."]}, "run_times": {"this_property": ["Our DFT code, r²SCAN single point with density of states (28 atoms, 112 k-points, 468-point k-mesh for the density of states, spin-polarised): 18 min on 16 vCPUs (Intel Xeon)."]}}